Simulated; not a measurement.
{"material": "amorphous SiO₂/largely crystalline HfO₂ with an oxide layer of 75% P and 25% Ge", "family": "dipole layers between amorphous silica and largely crystalline hafnia", "design": {"dopant": "P", "codopant": "Ge", "share": 25}, "added_cations_1e14_per_cm2": {"Ge": 1.81, "P": 5.44}, "method": "Learned potentials made this structure. NEP89 quenched the two films, and PET-MAD relaxed them, and then, with every mass set to 25 u, melted the middle of the stack at 5000 K, held it at 3200 K for 4.5 ps, cooled it to 1400 K in 9 ps and then to 100 K, and relaxed it. r²SCAN at 500 eV (PAW, Γ point, dipole correction) then relaxed it for up to 12 steps, towards 0.12 eV/Å. Atoms tagged 0 stayed where the potentials put them, and those tagged 2 moved as one body. The undoped stacks' and crystalline oxides' values were calculated beforehand in the DFT code, with the same PAW files. A threshold shift is the vacuum step of a blank, which is the same stack with a layer of HfO₂, less this stack's. In trials with P alone, no chain of bonds joined the silica to the hafnia in 3 of 16 cells. The shift of such a cell is that of two separate faces with the oxide between them, and not of a bonded gate stack.", "check_against_measurements": "This method missed its check: for six elements, differences between mean shifts were 0.32 V off, where 0.25 was allowed and predicting no change gives 0.44. That supports a large change's direction, and not its size. The other quantities are unchecked. No measured shift was compared for Ge. No measured shift was compared for P.", "limits": "There is no silicon channel, gate metal or fixed charge, and the layer was put at the interface by hand. The potentials have no explicit long-range electrostatics. PET-MAD's energies favour large dipoles more than r²SCAN's do, so it probably exaggerates differences between layers. The slab's free faces can set its gap. The melt's height is fixed by an assumed volume for each oxide, which the added thickness mostly repeats.", "note": "This is one small glass. Its step scatters from glass to glass by 0.6 to 1.2 V, depending on the layer, so only the mean of many is a prediction. A state's shares are as the DFT code divides it among the atoms, and another division would give other shares.", "zero_of_the_shifts": "The blank only adds HfO₂ to HfO₂, which should shift nothing, yet its vacuum step lies 0.26 ± 0.05 V from that of the stack with no layer, for an unknown cause. So the zero of these shifts is unsure by about that much, and those from the blank were mostly more negative than the measured ones. This layer's mean shift is negative from the blank and positive from the stack with no layer, so the calculation doesn't show which way it moves a threshold.", "threshold_shift_of_all_cells_V": {"mean": -0.185, "standard_error": 0.107, "cells": 119, "mean_from_the_stack_with_no_layer": 0.08}, "r2SCAN": {"vacuum_step_hafnia_less_silica_eV": -0.733, "slab_gap_eV": 4.005, "highest_filled_state_shares": {"O": 0.95, "Si": 0.0, "Hf": 0.01, "P": 0.04, "Ge": 0.0}, "lowest_empty_state_shares": {"O": 0.41, "Si": 0.0, "Hf": 0.54, "P": 0.0, "Ge": 0.04}, "threshold_shift_V": -0.852, "largest_force_left_eV_per_angstrom": 0.047, "dopants": {"Ge": {"effective_coordination_number": 4.3, "oxygen_bond_angstrom": 1.778, "share_of_its_oxygens_on_Si": 0.11, "share_of_its_oxygens_on_Hf": 0.56}, "P": {"effective_coordination_number": 3.84, "oxygen_bond_angstrom": 1.534, "share_of_its_oxygens_on_Si": 0.05, "share_of_its_oxygens_on_Hf": 0.62}}, "Si_O_Si_bridges": 47, "oxygens_on_one_Si": 2, "O_O_bonds": 0}, "structure_from_the_learned_potentials": {"cell_angstrom": [10.5, 10.5, 30.0], "elements": "O O Si O O O O Si O O O Si O O O Si O Si Si O O O O O O O Si O Si Si O O O Si O O Si O Si O Si O O O O Si O O Si O Si O O O O Si O O Si O O Si Si O O Si Si O Si Si O O O Hf O Hf O Hf Hf Hf Hf Hf O O O O O Hf O O O O O O O Hf O Hf O Hf O Hf O O Hf O Hf O Hf O O O Hf O O O O Hf O O O O O Hf O Hf Hf O O O Hf O Hf O O O O Hf O Hf O O O O O O P O O O O P O O P P O O Ge Ge O O O O P O O O P O O", "tags": "011101100111100111110100110110010101000001100110000011000111101100001101111222121222221211121211222122211122121111222122121211211211111122222121111111111111111111111111111", "positions_angstrom": [[8.967, 6.445, 8.215], [10.015, 9.768, 12.476], [0.764, 3.005, 13.177], [4.904, 6.726, 9.821], [9.405, 0.626, 8.101], [8.432, 6.068, 12.468], [9.316, 4.842, 10.347], [9.169, 3.607, 6.346], [5.308, 5.463, 5.387], [6.007, 2.363, 13.444], [7.65, 8.678, 12.539], [7.442, 7.212, 11.872], [3.598, 7.861, 11.77], [7.286, 8.563, 7.979], [1.901, 3.538, 7.628], [0.692, 0.169, 11.82], [8.392, 10.308, 10.476], [2.063, 4.388, 8.979], [9.646, 10.267, 9.431], [2.889, 9.466, 9.75], [4.008, 9.13, 7.468], [3.686, 4.622, 9.053], [6.119, 5.39, 7.82], [0.86, 5.498, 8.888], [4.598, 10.388, 11.451], [7.939, 0.86, 12.773], [3.455, 10.267, 8.463], [7.921, 3.458, 12.036], [3.319, 9.389, 11.321], [6.698, 5.622, 6.268], [3.082, 10.198, 5.306], [0.467, 0.254, 10.21], [2.336, 0.606, 7.639], [8.459, 9.995, 12.084], [7.866, 4.524, 5.921], [0.515, 1.681, 12.325], [9.377, 0.523, 6.474], [7.292, 7.122, 5.912], [1.704, 3.716, 6.025], [3.676, 7.601, 5.172], [1.979, 0.696, 6.044], [2.101, 10.005, 12.187], [5.941, 6.698, 12.177], [3.804, 6.419, 7.352], [4.608, 0.813, 8.986], [3.046, 3.729, 11.566], [6.352, 1.754, 10.83], [8.884, 2.026, 6.022], [8.414, 7.812, 8.889], [9.402, 3.874, 7.931], [4.685, 5.792, 8.543], [0.396, 0.261, 5.897], [1.842, 3.751, 10.455], [2.304, 3.465, 12.993], [2.661, 4.949, 5.462], [9.754, 5.168, 8.836], [0.123, 4.007, 5.664], [10.284, 4.214, 12.78], [7.077, 2.116, 12.222], [3.829, 5.154, 11.732], [7.738, 7.409, 10.296], [7.172, 8.71, 6.345], [8.994, 4.653, 11.908], [3.935, 2.451, 11.135], [8.358, 9.813, 5.976], [4.127, 9.036, 5.851], [3.829, 6.07, 5.769], [2.122, 2.226, 5.468], [4.53, 6.587, 11.404], [4.847, 1.236, 10.564], [5.762, 9.239, 5.679], [9.754, 8.706, 9.021], [9.098, 3.865, 19.654], [7.13, 3.318, 19.496], [5.698, 7.163, 18.839], [3.88, 9.451, 23.293], [0.379, 5.57, 24.773], [2.128, 1.615, 24.396], [0.088, 9.828, 17.898], [7.376, 4.207, 23.303], [5.523, 5.942, 20.679], [2.129, 6.867, 24.401], [9.119, 5.617, 22.821], [7.381, 8.015, 24.828], [9.116, 0.366, 22.81], [0.378, 8.013, 24.824], [3.308, 9.574, 21.028], [0.378, 4.204, 23.298], [10.09, 1.163, 18.954], [0.358, 6.892, 20.69], [7.628, 1.684, 20.633], [5.631, 8.337, 23.012], [7.134, 4.489, 21.123], [2.127, 5.616, 22.818], [3.067, 6.823, 18.323], [4.656, 6.076, 17.421], [7.376, 2.762, 24.826], [7.378, 9.453, 23.293], [9.125, 3.091, 23.009], [9.252, 5.726, 20.668], [9.128, 8.337, 23.009], [0.377, 9.452, 23.295], [7.373, 0.32, 24.767], [0.437, 4.388, 21.172], [7.248, 8.422, 19.474], [0.523, 10.195, 21.204], [9.124, 1.616, 24.395], [5.627, 3.09, 23.012], [2.056, 5.857, 20.65], [5.63, 5.619, 22.82], [5.53, 2.079, 19.339], [7.464, 9.7, 21.149], [0.456, 3.254, 19.171], [5.335, 4.614, 19.068], [3.88, 0.317, 24.766], [2.13, 3.087, 23.007], [0.379, 2.76, 24.819], [9.183, 0.304, 20.584], [5.626, 0.367, 22.808], [3.879, 8.012, 24.824], [7.381, 6.996, 20.87], [2.129, 8.337, 23.009], [8.564, 6.609, 18.696], [5.63, 6.866, 24.406], [5.462, 9.446, 19.752], [3.728, 3.003, 19.82], [5.626, 1.613, 24.396], [9.192, 9.216, 19.298], [3.939, 4.46, 21.237], [0.37, 0.32, 24.766], [5.785, 0.625, 20.714], [0.164, 5.381, 18.355], [3.613, 8.59, 19.159], [2.224, 4.328, 19.31], [2.629, 2.344, 15.572], [1.797, 1.943, 20.103], [7.375, 5.57, 24.784], [9.127, 6.867, 24.405], [3.875, 2.759, 24.826], [3.878, 4.204, 23.3], [2.125, 0.364, 22.813], [3.398, 2.372, 17.864], [3.878, 5.569, 24.775], [3.775, 7.018, 20.77], [7.375, 1.026, 15.736], [4.718, 7.475, 15.957], [3.73, 2.949, 16.531], [4.312, 9.434, 17.386], [7.61, 3.81, 15.129], [0.395, 2.563, 14.725], [7.664, 3.591, 17.527], [1.103, 2.077, 16.018], [9.033, 5.502, 16.449], [3.758, 4.452, 16.437], [7.516, 10.272, 16.684], [9.736, 6.363, 17.691], [0.716, 3.023, 17.124], [10.349, 7.643, 17.213], [6.519, 2.375, 15.084], [2.198, 0.45, 20.985], [8.948, 9.835, 16.499], [1.835, 9.51, 18.75], [3.916, 1.477, 21.141], [4.492, 9.811, 14.852], [7.685, 4.665, 16.459], [7.171, 0.023, 18.127], [0.892, 0.633, 16.35], [6.535, 5.607, 16.511], [4.877, 9.018, 16.022], [5.083, 2.379, 16.064], [6.559, 9.135, 16.157]]}, "structure_after_r2SCAN": {"cell_angstrom": [10.5, 10.5, 30.0], "elements": "O O Si O O O O Si O O O Si O O O Si O Si Si O O O O O O O Si O Si Si O O O Si O O Si O Si O Si O O O O Si O O Si O Si O O O O Si O O Si O O Si Si O O Si Si O Si Si O O O Hf O Hf O Hf Hf Hf Hf Hf O O O O O Hf O O O O O O O Hf O Hf O Hf O Hf O O Hf O Hf O Hf O O O Hf O O O O Hf O O O O O Hf O Hf Hf O O O Hf O Hf O O O O Hf O Hf O O O O O O P O O O O P O O P P O O Ge Ge O O O O P O O O P O O", "tags": "011101100111100111110100110110010101000001100110000011000111101100001101111222121222221211121211222122211122121111222122121211211211111122222121111111111111111111111111111", "positions_angstrom": [[8.967, 6.445, 8.215], [9.98, 9.845, 12.522], [0.806, 3.098, 13.215], [4.898, 6.743, 9.807], [9.405, 0.626, 8.101], [8.417, 6.056, 12.452], [9.301, 4.85, 10.333], [9.169, 3.607, 6.346], [5.308, 5.463, 5.387], [6.082, 2.654, 13.526], [7.664, 8.67, 12.545], [7.444, 7.217, 11.867], [3.581, 7.866, 11.756], [7.286, 8.563, 7.979], [1.901, 3.538, 7.628], [0.672, 0.226, 11.873], [8.365, 10.361, 10.518], [2.061, 4.39, 8.978], [9.618, 10.307, 9.468], [2.866, 9.469, 9.74], [4.008, 9.13, 7.468], [3.686, 4.621, 9.043], [6.119, 5.39, 7.82], [0.86, 5.498, 8.888], [4.58, 10.379, 11.443], [7.811, 0.834, 12.863], [3.455, 10.267, 8.463], [8.047, 3.392, 12.037], [3.29, 9.395, 11.312], [6.698, 5.622, 6.268], [3.082, 10.198, 5.306], [0.418, 0.334, 10.264], [2.336, 0.606, 7.639], [8.42, 10.029, 12.128], [7.866, 4.524, 5.921], [0.546, 1.717, 12.455], [9.377, 0.523, 6.474], [7.292, 7.122, 5.912], [1.704, 3.716, 6.025], [3.676, 7.601, 5.172], [1.979, 0.696, 6.044], [2.072, 10.008, 12.177], [5.936, 6.722, 12.167], [3.804, 6.419, 7.352], [4.608, 0.813, 8.986], [3.056, 3.742, 11.554], [6.311, 1.801, 10.927], [8.884, 2.026, 6.022], [8.414, 7.812, 8.889], [9.402, 3.874, 7.931], [4.685, 5.792, 8.543], [0.396, 0.261, 5.897], [1.841, 3.764, 10.455], [2.346, 3.519, 12.996], [2.661, 4.949, 5.462], [9.754, 5.168, 8.836], [0.123, 4.007, 5.664], [10.355, 4.298, 12.732], [7.066, 2.16, 12.311], [3.858, 5.158, 11.7], [7.724, 7.412, 10.288], [7.172, 8.71, 6.345], [9.026, 4.661, 11.899], [3.893, 2.437, 11.113], [8.358, 9.813, 5.976], [4.127, 9.036, 5.851], [3.829, 6.07, 5.769], [2.122, 2.226, 5.468], [4.532, 6.604, 11.39], [4.839, 1.237, 10.577], [5.762, 9.239, 5.679], [9.731, 8.736, 9.071], [9.139, 4.526, 19.82], [7.162, 4.019, 19.638], [5.679, 7.857, 18.984], [3.901, 10.205, 23.444], [0.399, 6.323, 24.924], [2.148, 2.368, 24.547], [0.1, 10.388, 18.062], [7.396, 4.961, 23.454], [5.544, 6.655, 20.838], [2.149, 7.62, 24.552], [9.139, 6.371, 22.972], [7.401, 8.768, 24.978], [9.136, 1.12, 22.961], [0.398, 8.766, 24.974], [3.311, 10.304, 21.179], [0.398, 4.957, 23.449], [10.1, 1.804, 19.079], [0.387, 7.558, 20.686], [7.656, 2.385, 20.759], [5.651, 9.09, 23.163], [7.145, 5.19, 21.262], [2.148, 6.37, 22.968], [3.041, 7.413, 18.648], [4.6, 6.7, 17.621], [7.396, 3.516, 24.976], [7.398, 10.206, 23.444], [9.145, 3.844, 23.16], [9.294, 6.408, 20.818], [9.148, 9.09, 23.16], [0.397, 10.206, 23.445], [7.393, 1.074, 24.918], [0.47, 5.119, 21.317], [7.248, 9.12, 19.631], [0.544, 10.918, 21.359], [9.144, 2.37, 24.546], [5.647, 3.844, 23.162], [2.106, 6.539, 20.718], [5.65, 6.372, 22.97], [5.56, 2.788, 19.494], [7.481, 10.419, 21.301], [0.45, 3.903, 19.218], [5.333, 5.315, 19.208], [3.9, 1.071, 24.917], [2.15, 3.841, 23.157], [0.399, 3.514, 24.969], [9.204, 0.994, 20.722], [5.646, 1.121, 22.958], [3.899, 8.765, 24.974], [7.393, 7.702, 21.019], [2.149, 9.091, 23.16], [8.566, 7.198, 18.825], [5.65, 7.62, 24.557], [5.471, 10.126, 19.967], [3.742, 3.694, 19.954], [5.646, 2.366, 24.547], [9.209, 9.862, 19.484], [3.934, 5.172, 21.362], [0.39, 1.073, 24.917], [5.811, 1.337, 20.866], [0.13, 5.92, 18.279], [3.634, 9.258, 19.378], [2.208, 4.973, 19.406], [2.634, 2.937, 15.71], [1.818, 2.637, 20.217], [7.395, 6.324, 24.934], [9.147, 7.621, 24.556], [3.895, 3.513, 24.976], [3.899, 4.957, 23.451], [2.146, 1.118, 22.964], [3.458, 2.99, 17.997], [3.898, 6.323, 24.926], [3.822, 7.744, 20.995], [7.371, 1.673, 15.958], [4.66, 8.134, 16.188], [3.716, 3.594, 16.659], [4.318, 10.102, 17.599], [7.553, 4.411, 15.215], [0.425, 2.84, 14.792], [7.686, 4.265, 17.65], [1.135, 2.559, 16.142], [8.894, 6.215, 16.485], [3.658, 5.101, 16.614], [7.515, 10.888, 16.86], [9.682, 6.962, 17.758], [0.667, 3.55, 17.172], [10.299, 8.259, 17.324], [6.514, 2.942, 15.165], [2.209, 1.18, 21.144], [8.939, 10.454, 16.654], [1.817, 10.073, 18.928], [3.936, 2.197, 21.289], [4.464, 10.465, 15.064], [7.606, 5.289, 16.537], [7.176, 0.627, 18.309], [1.012, 1.128, 16.555], [6.394, 6.153, 16.601], [4.855, 9.671, 16.231], [5.064, 3.121, 16.091], [6.54, 9.768, 16.333]]}, "run_times": ["melt and quench of 2 cells with the learned potential PET-MAD, 64 runs (171 atoms): 2,592 to 8,457 s each on 4 vCPUs (AMD EPYC, Intel Xeon).", "r²SCAN relaxation, 127 runs (171 atoms): 116 to 1,870 s each on 16 vCPUs (AMD EPYC, Intel Xeon).", "HSE06 single point, 4 runs (171 atoms): 499 to 594 s each on 16 vCPUs (AMD EPYC)."]}